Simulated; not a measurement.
{"formula": "Fr2AgScF6", "space_group": "Fm-3m", "property": "refractive index and optical absorption", "method": {"name": "r²SCAN by independent particles, moved to HSE06's gap, without excitons, local fields, phonons or spin–orbit coupling", "program": "dft", "known_error": "In our tests on 54 crystals with direct gaps over 1.2 eV, it missed the refractive index measured below the gap by 3% on average, while Abbe numbers were about a quarter too high, and absorption near the edge was often only half the measured."}, "notes": ["The onsets rest on HSE06's gap, which is too narrow in such halides, and leave out excitons, which lower a real edge and so take back part of that error. In our tests on five, that gap lay from 1.5 eV under the measured edge of absorption to 0.3 above it.", "The remaining notes are on the crystal's structure and ground state.", "Nearly all the compounds of Fr from which the hull is built are copies of like elements' compounds, so a missing competing phase is likelier than usual.", "r²SCAN puts Cu's and Ag's filled d levels too high, so such a compound's gap is typically 1 to 2 eV too narrow, and can close."], "caution": "Some of these results are doubtful; see the notes after them.", "structure": {"cell": {"a": 9.065}, "sites": [["Fr", "8c", 0.25, 0.25, 0.25], ["Ag", "4a", 0, 0, 0], ["Sc", "4b", 0.5, 0.5, 0.5], ["F", "24e", 0.2761, 0, 0]], "relaxed_in": "r²SCAN", "starting_structure": "a guess, made by putting other elements into another crystal's structure, with its cell estimated from like compounds, by learned potentials and a fit to DFT's volumes"}, "values": {"refractive_index_at_long_wavelengths": 1.61, "electronic_permittivity": 2.59, "refractive_index_at_589_nm": 1.62, "abbe_number": 72, "onset_of_direct_absorption_at_1_per_μm_eV": 6.36, "onset_above_band_gap_eV": 0.81, "onset_of_direct_absorption_at_10_per_μm_eV": 7.8, "direct_absorption_at_589_nm_per_μm": 0, "efficiency_of_an_ideal_solar_cell_0.5_μm_thick_by_direct_absorption_percent": 0.0}, "ground_state": {"method": "r²SCAN", "program": "dft", "energy_above_hull_meV_per_atom": 0, "magnetic_order": "none"}, "notes_on_the_results": {"notes": ["Every transition is moved up by 1.46 eV, which makes the least direct gap 5.79 eV, as in HSE06. The band gap in HSE06 is 5.55 eV, and without phonons nothing is absorbed between the two.", "The transition across r²SCAN's least direct gap, at Γ, is forbidden or nearly so: its Kane energy 2|p|²/m is under 0.01 eV. The first transition at that point whose mean Kane energy is 1 eV or more lies 1.92 eV higher.", "Direct absorption that is under 1 per μm, but can still matter in a thick piece, begins at the least direct gap of 5.79 eV.", "Up to 13 eV, the mean ε₂, smoothed by 0.1 eV, has peaks of 0.18 at 6.5 eV, 0.92 at 7.9 eV, 4.2 at 9.7 eV and 3.6 at 12.4 eV.", "Spin–orbit coupling, which is left out, narrows the least direct gap by 0.10 eV, and may move the onsets by as much."]}, "run_times": {"this_property": ["HSE06 single point with band energies (10 atoms, 3×3×3 k-mesh, bands at 3 k-points): 24 s on 16 vCPUs (Intel Xeon).", "r²SCAN single point with independent-particle optics, 2 runs (10 atoms, 5×5×5 k-mesh): 15 s (1 k-point for the optics, 26 empty bands) and 79 s (43 empty bands, k·p interpolation between the k-points) on 4 vCPUs (Intel Xeon).", "Together these used 13 vCPU-minutes."]}}